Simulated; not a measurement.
{"formula": "Mn2Al3", "space_group": "P4_132", "property": "dilute substitutional solute", "of": {"solute": "Sn"}, "method": {"name": "r²SCAN supercell, relaxed in a fixed cell and corrected for its strain", "program": "dft", "known_error": "In pure non-magnetic metals, plain r²SCAN missed 22 measured heats of solution by 0.13 eV on average and up to 0.5, 32 changes of volume by 0.6 Å³ and up to 3.8, with transition metals' the worst, and 18 bindings with a vacancy by 0.07 eV and up to 0.2, and all three heats at saturation were 0.3 to 0.7 eV too high; no compound was checked; no magnet was checked in this functional."}, "notes": ["One atom of Sn took the place of one of Al or Mn in an antiferromagnetic supercell of 80 atoms that repeats every 11.3 Å, and the atoms were relaxed in the fixed cell. Each of six unlike sites was calculated.", "The remaining notes are on the crystal's structure and ground state.", "r²SCAN can give a metal moments that are too large, or that the real one lacks, and can choose the wrong order."], "caution": "The crystal's structure or ground state is in some doubt; see the notes after the results.", "structure": {"cell": {"a": 6.538}, "sites": [["Mn", "8c", 0.0638, 0.0638, 0.0638], ["Al", "12d", 0.125, 0.2011, 0.4511]], "relaxed_in": "r²SCAN", "starting_structure": "a calculated one from the Materials Project"}, "values": {"replaces": "Al", "heat_of_solution_from_its_element_eV": 1.12, "chemical_potential_of_the_replaced_atom_for_that_heat_from_its_element_eV": -0.16, "heat_of_solution_at_saturation_eV": 1.12, "change_of_volume_Å3_per_solute_atom": 10.9}, "ground_state": {"method": "r²SCAN", "program": "dft", "energy_above_hull_meV_per_atom": 92, "magnetic_order": "antiferromagnetic"}, "notes_on_the_results": {"notes": ["Its heat of solution on Al is 1.12 eV, counted from grey Sn (space group Fd-3m). By these energies the host lies above a mixture of other phases, and so can't grow in equilibrium. The conditions that those would set stand in for its growth, with a chemical potential, counted from the element at 0 K, of −0.16 eV for Al. The heat would be 1.14 eV on Al, 1.17 eV on Al, 1.19 eV on Al, 2.02 eV on Mn and 2.09 eV on Mn. None of the compounds of Sn that were calculated would form first in that growth, so the heat at saturation is the same. The higher the heat at saturation, the less dissolves. The host lies 92 meV per atom above its competing phases of other formulas, and is taken as level with them for the chemical potentials, which is a convention: setting them by the host and some of those phases could move a heat by many times that much. r²SCAN puts grey tin about 0.1 eV too low beside the metal, which raises a heat that is counted from it.", "With the Sn on Al, relaxing moves the nearest atoms: 6 Mn by 0.04 Å outwards on average; 6 Al by 0.09 Å outwards on average. The Sn stays on the site, and as nearest neighbours has 6 Mn at 2.72 to 2.82 Å and 6 Al at 2.80 to 2.88 Å. By the cell's stress and the host's bulk modulus, each atom of Sn would swell the crystal by 10.9 Å³, or 78% of a mean atom's volume. For the fixed cell's strain, 0.02 eV has been taken off its energy there. For a large misfit, larger cells changed the heats by up to 0.2 eV in our three tests, and may change them by more. The Sn has next to no moment.", "On Al the Sn would change the volume by +10.9 Å³, and has 6 Mn at 2.69 to 2.83 Å and 6 Al at 2.79 to 2.88 Å. On Al it would change the volume by +11.0 Å³, and has 6 Mn at 2.71 to 2.83 Å and 6 Al at 2.78 to 2.91 Å. On Al it would change the volume by +11.2 Å³, and has 6 Mn at 2.70 to 2.79 Å and 6 Al at 2.82 to 2.86 Å. On Mn it would change the volume by +20.0 Å³, and has 3 Mn at 2.56 Å and 9 Al at 2.74 to 2.93 Å.", "No site between the atoms was calculated. Each cell was relaxed again after the Sn had been pushed 0.3 Å off its place, so that no symmetry could hold it. That gained no more than 0.02 eV. A lower form may still have been missed. Zero-point motion and the entropy of vibrations are left out.", "The remaining notes are on the crystal's structure and ground state.", "In its magnetic order, a distortion strains the crystal by up to 0.9% and shifts atoms by up to 0.04 Å, which is averaged out in the structure that is given."]}, "run_times": {"this_property": ["Choice of a supercell: 1 s on 16 vCPUs (Intel Xeon).", "r²SCAN single point (40 atoms, 250 k-points, spin-polarised): 69 s on 16 vCPUs (AMD EPYC).", "r²SCAN single point, 8 runs (spin-polarised): from 49 s (40 atoms, 250 k-points) to 8.2 min (80 atoms, 5×5×5 k-mesh) on 16 vCPUs (AMD EPYC), summing to 44 min.", "r²SCAN relaxation in a fixed cell, 18 runs (80 atoms, 16 k-points, spin-polarised): from 96 s (4 steps) to 2.5 min (5 steps) on 16 vCPUs (AMD EPYC), summing to 37 min.", "Together these used 22 vCPU-hours.", "Its runs, timed or not, include those on the perfect crystal, but not any shared ones behind its elements' energies and its competing phases."]}}